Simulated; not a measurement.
{"material": "ScIn₃ on AlGaAs₂(110)", "family": "metallic compounds on III–V and II–VI semiconductors", "design": {"semiconductor": "AlGaAs2", "face": "(110)", "contact": "ScIn3"}, "name": "ScIn₃ on AlGaAs₂(110)", "semiconductor": "AlGaAs2", "semiconductor_face": "(110)", "contact": "ScIn3", "contact_structure": "relaxed from COD 1539387", "contact_space_group": "Pm-3m", "spin": "none, so any magnetic order is left out", "terminating_element": null, "segregated_element": null, "method": "Periodic cells of alternating semiconductor and contact, each with two interfaces and its own orientation of the contact, which takes the strain. The learned potential PET-MAD chose each cell's endings and arrangement. Our DFT code then relaxed all but the semiconductor's middle in r²SCAN (PAW, 480 eV). A barrier joins r²SCAN's Fermi level to the bulk's HSE06 band edges through the electrostatic potential in that middle, with spin–orbit coupling in the valence edge. It and the interface energy are means of the cell's two interfaces. The interface energy is against the bulk semiconductor and the strained contact, whose strain energy is the learned potential's, at the chemical potentials given, which are in the middle of any range that is left free, and against the pure element for any added atoms. That with no reservoir has each cell at the potentials that favour it least, of those that the two crystals allow with the difference between the two mixed elements held as given. A relaxation has settled once its forces are under 0.12 eV/Å and the next step promises under 0.03 eV, or once they are under 0.35 eV/Å and two steps have gained under 0.03 eV.", "check_against_measurements": {"summary": "This method failed its comparison with measurements on such contacts. Against 47 published barriers of cleanly laid contacts on III–V crystals, nearly all pure metals and two on an antimony-covered face, it was 0.30 eV off (root mean square), and 0.19 eV too low on average. The difference between two contacts on one crystal was 0.22 eV off, which is worse than the 0.17 eV of predicting none, though the difference between two semiconductors under one metal did beat that. These compounds, the ordered alloys and interface energies are unchecked. So these values are this method's, and aren't known to be a real contact's.", "properties": {}}, "notes": ["arsenic's chemical potential is against its layers as r²SCAN relaxed them, which lie much further apart than in grey arsenic", "every interface is clean and at 0 K; the search lets the outer 3 to 4 Å of each crystal mix, which for a reactive metal can take up most or all of the contact, as that may be only 11 Å thick", "the search is short and can miss the lowest arrangement, and the barriers have no image lowering or band bending", "the k-mesh is shifted to leave out the zone's centre, so states at a band's very edge aren't sampled; a negative barrier means that the Fermi level lies in the band, and its size is rough", "VASP supplied the band edges' small steps from the k-mesh to the true extrema, and the spin–orbit shift", "the two mixed elements' chemical potentials differ as the energies of formation of AlAs and GaAs do, or as nearly as the contact allows", "AlGaAs₂ is an ordered crystal, which stands for the alloy with equal parts", "a parent compound's calculated gap is 0.2 to 0.4 eV too narrow, so this crystal's is probably narrower than the real alloy's"], "caution": "Some of these results are doubtful; see the notes after them.", "electron_barrier_eV": 0.8, "hole_barrier_eV": 0.94, "hse06_band_gap_eV": 1.74, "interface_energy_J_per_m2": 0.44, "interface_energy_with_no_reservoir_J_per_m2": 0.93, "values_are": "means over the cells", "cells_without_a_result": 0, "barrier_standard_error_eV": 0.1, "barrier_standard_error_is": "from these cells' scatter", "chemical_potentials_against_the_elements_eV": {"Al": -0.79, "Ga": -0.45, "As": -0.45, "Sc": -0.81, "In": -0.27}, "cells": [{"contact_face": "(110)", "contact_strains_percent": [3.3, 3.1], "area_angstrom2": 91.0, "formula": "Al25As57Ga28In39Sc17", "electron_barrier_eV": 0.7, "hole_barrier_eV": 1.04, "interface_energy_J_per_m2": 0.49, "k_mesh": [4, 2, 1], "largest_force_eV_per_angstrom": 0.05, "relaxation_settled": true, "thickest_mixed_layer_angstrom": 1.2, "contact_atoms": 56, "contact_atoms_over_3.6_angstrom_from_the_semiconductors": 36, "structure_from_the_learned_potential": {"lattice_angstrom": [[8.029, 0.0, 0.0], [0.0, 11.333, 0.0], [3.689, -2.435, 42.4]], "species": ["In", "In", "In", "Sc", "Sc", "Sc", "In", "In", "In", "In", "In", "In", "In", "Sc", "Sc", "Sc", "In", "In", "As", "Sc", "Ga", "As", "As", "Ga", "As", "As", "Ga", "Ga", "Al", "As", "As", "Al", "Al", "As", "As", "Al", "As", "As", "As", "As", "Ga", "Ga", "Ga", "Ga", "Al", "Al", "Al", "Al", "As", "As", "As", "As", "Ga", "As", "Ga", "As", "Ga", "As", "Ga", "As", "Al", "Al", "Al", "Al", "As", "As", "As", "As", "Ga", "As", "Ga", "As", "Ga", "As", "Ga", "As", "Al", "Al", "Al", "Al", "As", "As", "As", "As", "Ga", "As", "Ga", "As", "Ga", "As", "Ga", "As", "Al", "Al", "Al", "Al", "As", "As", "As", "As", "Ga", "As", "Ga", "As", "Ga", "As", "Ga", "As", "As", "As", "As", "Al", "Al", "Al", "Al", "As", "Ga", "As", "Ga", "Ga", "As", "As", "Ga", "As", "Sc", "As", "As", "As", "As", "Al", "Sc", "Sc", "In", "In", "Sc", "In", "In", "In", "In", "In", "In", "In", "In", "In", "Sc", "Sc", "Sc", "In", "In", "In", "In", "In", "In", "In", "Sc", "Sc", "Sc", "In", "In", "In", "In", "In", "In", "In", "In", "In"], "cartesian_positions_angstrom": [[2.904, 5.624, -19.623], [5.614, 1.942, -19.587], [0.276, 9.478, -19.539], [5.564, 7.567, -19.645], [3.02, 11.382, -19.425], [0.236, 3.765, -19.392], [3.033, 8.459, -18.046], [0.069, 6.615, -18.051], [5.585, 4.847, -18.023], [5.793, 10.435, -17.79], [0.323, 0.841, -17.726], [2.743, 2.768, -17.839], [5.659, 7.743, -16.647], [5.603, 1.939, -16.59], [2.466, 5.875, -16.579], [0.551, 9.179, -16.476], [3.126, 10.95, -16.393], [0.085, 3.794, -16.285], [4.208, 4.054, -15.828], [5.931, 10.034, -14.494], [0.358, 11.213, -14.408], [2.032, 7.237, -14.288], [1.883, 1.765, -14.156], [0.167, 5.566, -14.184], [6.147, 7.102, -14.063], [6.166, 1.385, -14.05], [4.077, 5.735, -13.908], [3.834, 0.395, -13.9], [1.989, 8.466, -12.137], [4.024, 9.913, -12.135], [0.012, 9.932, -12.124], [6.069, 2.832, -12.063], [1.939, 2.855, -12.001], [8.02, 4.313, -12.046], [4.007, 4.208, -12.004], [6.084, 8.471, -11.933], [2.022, 7.099, -10.082], [6.041, 1.423, -10.059], [2.013, 1.393, -10.045], [6.004, 7.059, -9.978], [8.029, 11.311, -10.054], [4.042, 11.333, -10.055], [0.014, 5.68, -10.024], [3.994, 5.639, -10.008], [2.01, 8.494, -8.041], [2.006, 2.814, -8.029], [6.028, 2.826, -8.03], [6.021, 8.522, -7.999], [4.012, 9.912, -8.047], [0.006, 9.904, -8.04], [0.006, 4.239, -8.037], [4.013, 4.223, -8.018], [8.029, 0.0, -6.022], [6.022, 7.089, -6.022], [8.029, 5.667, -6.022], [6.022, 1.422, -6.022], [4.015, 0.0, -6.022], [2.007, 7.089, -6.022], [4.015, 5.667, -6.022], [2.007, 1.422, -6.022], [6.022, 8.5, -4.015], [6.022, 2.833, -4.015], [2.007, 8.5, -4.015], [2.007, 2.833, -4.015], [8.029, 9.911, -4.015], [8.029, 4.245, -4.015], [4.015, 9.911, -4.015], [4.015, 4.245, -4.015], [8.029, 0.0, -2.007], [6.022, 7.089, -2.007], [8.029, 5.667, -2.007], [6.022, 1.422, -2.007], [4.015, 0.0, -2.007], [2.007, 7.089, -2.007], [4.015, 5.667, -2.007], [2.007, 1.422, -2.007], [6.022, 8.5, 0.0], [6.022, 2.833, 0.0], [2.007, 8.5, 0.0], [2.007, 2.833, 0.0], [8.029, 9.911, 0.0], [8.029, 4.245, 0.0], [4.015, 9.911, 0.0], [4.015, 4.245, 0.0], [8.029, 0.0, 2.007], [6.022, 7.089, 2.007], [8.029, 5.667, 2.007], [6.022, 1.422, 2.007], [4.015, 0.0, 2.007], [2.007, 7.089, 2.007], [4.015, 5.667, 2.007], [2.007, 1.422, 2.007], [6.022, 8.5, 4.015], [6.022, 2.833, 4.015], [2.007, 8.5, 4.015], [2.007, 2.833, 4.015], [8.029, 9.911, 4.015], [8.029, 4.245, 4.015], [4.015, 9.911, 4.015], [4.015, 4.245, 4.015], [8.029, 0.0, 6.022], [6.022, 7.089, 6.022], [8.029, 5.667, 6.022], [6.022, 1.422, 6.022], [4.015, 0.0, 6.022], [2.007, 7.089, 6.022], [4.015, 5.667, 6.022], [2.007, 1.422, 6.022], [8.022, 9.834, 7.956], [3.98, 9.842, 7.977], [8.011, 4.274, 8.045], [2.025, 2.916, 7.986], [6.024, 2.83, 8.024], [5.989, 8.48, 8.025], [1.995, 8.421, 8.074], [4.042, 4.302, 8.162], [0.032, 11.233, 9.892], [2.056, 1.339, 9.883], [7.845, 5.744, 10.014], [4.047, 11.16, 10.002], [6.011, 1.337, 10.007], [1.922, 7.065, 10.151], [4.056, 5.803, 10.24], [6.016, 7.37, 10.17], [4.643, 3.153, 11.486], [7.118, 4.312, 11.884], [0.166, 10.257, 12.168], [4.007, 9.968, 12.163], [2.189, 2.371, 12.125], [1.998, 8.506, 12.167], [7.641, 1.71, 12.296], [6.18, 8.581, 12.658], [4.895, 5.784, 12.886], [0.772, 4.903, 13.816], [2.296, 11.399, 13.63], [5.08, 1.661, 14.07], [1.393, 7.926, 14.821], [7.202, -0.183, 14.835], [6.638, 6.561, 15.127], [3.714, 4.175, 14.998], [4.42, 9.963, 15.237], [1.18, 2.306, 15.274], [6.501, 3.268, 16.477], [3.878, 7.069, 16.54], [1.2, 5.136, 16.722], [3.834, 1.41, 16.834], [6.772, 8.959, 16.879], [1.476, 10.676, 16.634], [6.54, 6.071, 18.163], [1.181, 2.282, 18.264], [4.037, 9.828, 18.334], [1.327, 7.94, 18.22], [3.894, 4.247, 18.178], [6.625, 0.472, 18.134], [3.967, 7.022, 19.788], [6.532, 3.275, 19.697], [1.273, 10.76, 19.727], [6.647, 8.918, 19.891], [1.239, 5.131, 19.748], [3.931, 1.359, 19.859], [3.911, 4.187, 21.324], [6.624, 0.418, 21.322], [1.33, 7.987, 21.386], [6.616, 6.091, 21.313], [1.226, 2.28, 21.296], [3.978, 9.886, 21.459]]}, "structure_relaxed_in_r2scan": {"lattice_angstrom": [[8.029, 0.0, 0.0], [0.0, 11.333, 0.0], [3.689, -2.425, 42.441]], "species": ["In", "In", "In", "Sc", "Sc", "Sc", "In", "In", "In", "In", "In", "In", "In", "Sc", "Sc", "Sc", "In", "In", "As", "Sc", "Ga", "As", "As", "Ga", "As", "As", "Ga", "Ga", "Al", "As", "As", "Al", "Al", "As", "As", "Al", "As", "As", "As", "As", "Ga", "Ga", "Ga", "Ga", "Al", "Al", "Al", "Al", "As", "As", "As", "As", "Ga", "As", "Ga", "As", "Ga", "As", "Ga", "As", "Al", "Al", "Al", "Al", "As", "As", "As", "As", "Ga", "As", "Ga", "As", "Ga", "As", "Ga", "As", "Al", "Al", "Al", "Al", "As", "As", "As", "As", "Ga", "As", "Ga", "As", "Ga", "As", "Ga", "As", "Al", "Al", "Al", "Al", "As", "As", "As", "As", "Ga", "As", "Ga", "As", "Ga", "As", "Ga", "As", "As", "As", "As", "Al", "Al", "Al", "Al", "As", "Ga", "As", "Ga", "Ga", "As", "As", "Ga", "As", "Sc", "As", "As", "As", "As", "Al", "Sc", "Sc", "In", "In", "Sc", "In", "In", "In", "In", "In", "In", "In", "In", "In", "Sc", "Sc", "Sc", "In", "In", "In", "In", "In", "In", "In", "Sc", "Sc", "Sc", "In", "In", "In", "In", "In", "In", "In", "In", "In"], "cartesian_positions_angstrom": [[2.928, 5.62, -19.613], [5.644, 1.963, -19.575], [0.281, 9.482, -19.549], [5.581, 7.566, -19.665], [3.021, 11.426, -19.429], [0.264, 3.788, -19.407], [3.029, 8.482, -18.074], [0.096, 6.621, -18.03], [5.608, 4.889, -18.012], [5.801, 10.453, -17.829], [0.33, 0.871, -17.71], [2.756, 2.779, -17.835], [5.674, 7.735, -16.645], [5.62, 1.965, -16.584], [2.515, 5.912, -16.601], [0.579, 9.22, -16.512], [3.157, 10.921, -16.404], [0.106, 3.817, -16.313], [4.219, 4.059, -15.806], [5.895, 10.049, -14.581], [0.362, 11.198, -14.37], [2.003, 7.228, -14.268], [1.862, 1.779, -14.148], [0.145, 5.538, -14.179], [6.122, 7.076, -14.044], [6.165, 1.368, -14.048], [4.042, 5.75, -13.885], [3.798, 0.379, -13.913], [1.998, 8.466, -12.13], [4.025, 9.914, -12.114], [0.014, 9.924, -12.099], [6.057, 2.828, -12.076], [1.929, 2.855, -11.999], [8.005, 4.312, -12.026], [3.997, 4.209, -11.994], [6.076, 8.477, -11.954], [2.019, 7.096, -10.073], [6.036, 1.423, -10.055], [2.008, 1.391, -10.035], [6.0, 7.07, -9.984], [8.024, 11.307, -10.061], [4.039, 11.33, -10.06], [0.001, 5.69, -10.026], [4.0, 5.643, -10.011], [2.008, 8.498, -8.046], [2.004, 2.816, -8.035], [6.028, 2.828, -8.037], [6.018, 8.521, -8.01], [4.01, 9.922, -8.038], [0.002, 9.914, -8.031], [0.005, 4.248, -8.031], [4.012, 4.231, -8.012], [8.029, 0.0, -6.022], [6.022, 7.089, -6.022], [8.029, 5.667, -6.022], [6.022, 1.422, -6.022], [4.015, 0.0, -6.022], [2.007, 7.089, -6.022], [4.015, 5.667, -6.022], [2.007, 1.422, -6.022], [6.022, 8.5, -4.015], [6.022, 2.833, -4.015], [2.007, 8.5, -4.015], [2.007, 2.833, -4.015], [8.029, 9.911, -4.015], [8.029, 4.245, -4.015], [4.015, 9.911, -4.015], [4.015, 4.245, -4.015], [8.029, 0.0, -2.007], [6.022, 7.089, -2.007], [8.029, 5.667, -2.007], [6.022, 1.422, -2.007], [4.015, 0.0, -2.007], [2.007, 7.089, -2.007], [4.015, 5.667, -2.007], [2.007, 1.422, -2.007], [6.022, 8.5, 0.0], [6.022, 2.833, 0.0], [2.007, 8.5, 0.0], [2.007, 2.833, 0.0], [8.029, 9.911, 0.0], [8.029, 4.245, 0.0], [4.015, 9.911, 0.0], [4.015, 4.245, 0.0], [8.029, 0.0, 2.007], [6.022, 7.089, 2.007], [8.029, 5.667, 2.007], [6.022, 1.422, 2.007], [4.015, 0.0, 2.007], [2.007, 7.089, 2.007], [4.015, 5.667, 2.007], [2.007, 1.422, 2.007], [6.022, 8.5, 4.015], [6.022, 2.833, 4.015], [2.007, 8.5, 4.015], [2.007, 2.833, 4.015], [8.029, 9.911, 4.015], [8.029, 4.245, 4.015], [4.015, 9.911, 4.015], [4.015, 4.245, 4.015], [8.029, 0.0, 6.022], [6.022, 7.089, 6.022], [8.029, 5.667, 6.022], [6.022, 1.422, 6.022], [4.015, 0.0, 6.022], [2.007, 7.089, 6.022], [4.015, 5.667, 6.022], [2.007, 1.422, 6.022], [8.025, 9.846, 7.951], [3.986, 9.837, 7.959], [8.01, 4.284, 8.049], [2.025, 2.921, 7.992], [6.013, 2.845, 8.024], [5.998, 8.477, 8.038], [1.995, 8.417, 8.092], [4.036, 4.318, 8.11], [0.009, 11.268, 9.879], [2.065, 1.328, 9.866], [7.846, 5.765, 10.033], [4.053, 11.156, 9.993], [5.99, 1.361, 10.003], [1.942, 7.058, 10.162], [4.061, 5.739, 10.246], [5.995, 7.35, 10.164], [4.659, 3.165, 11.554], [7.113, 4.306, 11.886], [0.154, 10.228, 12.11], [4.026, 9.956, 12.147], [2.186, 2.354, 12.098], [2.015, 8.515, 12.167], [7.657, 1.714, 12.327], [6.174, 8.536, 12.686], [4.849, 5.8, 12.923], [0.67, 4.848, 13.887], [2.277, 11.377, 13.632], [5.128, 1.678, 14.11], [1.423, 7.86, 14.804], [7.226, -0.211, 14.79], [6.639, 6.583, 15.157], [3.701, 4.13, 14.982], [4.441, 10.021, 15.24], [1.197, 2.276, 15.249], [6.524, 3.294, 16.51], [3.885, 7.08, 16.589], [1.258, 5.15, 16.741], [3.804, 1.409, 16.836], [6.758, 8.96, 16.87], [1.464, 10.652, 16.646], [6.581, 6.08, 18.198], [1.17, 2.304, 18.274], [4.06, 9.866, 18.329], [1.333, 7.972, 18.244], [3.922, 4.242, 18.199], [6.65, 0.491, 18.138], [3.941, 7.062, 19.8], [6.552, 3.278, 19.739], [1.342, 10.823, 19.765], [6.65, 8.958, 19.902], [1.258, 5.135, 19.779], [3.977, 1.368, 19.878], [3.947, 4.2, 21.348], [6.646, 0.439, 21.338], [1.318, 8.018, 21.401], [6.619, 6.112, 21.327], [1.235, 2.289, 21.315], [3.98, 9.893, 21.481]]}}, {"contact_face": "(100)", "contact_strains_percent": [0.0, -5.9], "area_angstrom2": 113.8, "formula": "Al35As74Ga34In59Sc26", "electron_barrier_eV": 0.9, "hole_barrier_eV": 0.84, "interface_energy_J_per_m2": 0.4, "k_mesh": [4, 2, 1], "largest_force_eV_per_angstrom": 0.064, "relaxation_settled": true, "thickest_mixed_layer_angstrom": 3.4, "contact_atoms": 85, "contact_atoms_over_3.6_angstrom_from_the_semiconductors": 57, "structure_from_the_learned_potential": {"lattice_angstrom": [[-8.029, 5.667, 0.0], [-4.015, -11.333, 0.0], [-0.43, -5.244, 46.172]], "species": ["In", "In", "In", "In", "In", "In", "In", "In", "In", "In", "In", "In", "Sc", "Sc", "In", "In", "Sc", "In", "Sc", "Sc", "In", "As", "Sc", "In", "As", "As", "As", "As", "Ga", "Ga", "As", "Al", "Al", "As", "Al", "Al", "Al", "As", "As", "As", "As", "As", "As", "As", "Ga", "As", "Ga", "Ga", "Ga", "Ga", "Al", "Al", "Al", "Al", "Al", "As", "As", "As", "As", "As", "Ga", "As", "Ga", "As", "Ga", "As", "Ga", "As", "Ga", "As", "Al", "Al", "Al", "Al", "Al", "As", "As", "As", "As", "As", "Ga", "As", "Ga", "As", "Ga", "As", "Ga", "As", "Ga", "As", "Al", "Al", "Al", "Al", "Al", "As", "As", "As", "As", "As", "Ga", "As", "Ga", "As", "Ga", "As", "Ga", "As", "Ga", "As", "Al", "Al", "Al", "Al", "Al", "As", "As", "As", "As", "As", "Ga", "As", "Ga", "As", "Ga", "As", "Ga", "As", "Ga", "As", "As", "As", "As", "As", "As", "Al", "Al", "Al", "Al", "Al", "Ga", "Ga", "Ga", "As", "Ga", "As", "Ga", "As", "As", "As", "As", "Al", "Al", "Al", "As", "As", "Al", "As", "As", "Al", "Sc", "As", "Sc", "Ga", "As", "In", "As", "As", "Sc", "In", "In", "Sc", "In", "In", "In", "Sc", "Sc", "Sc", "Sc", "Ga", "In", "In", "In", "In", "In", "In", "In", "In", "In", "In", "In", "In", "Sc", "Sc", "Sc", "Sc", "Sc", "Sc", "In", "In", "In", "In", "In", "In", "In", "In", "In", "In", "In", "In", "In", "In", "In", "In", "In", "In", "Sc", "Sc", "Sc", "Sc", "Sc", "Sc", "In", "In", "In", "In", "In", "In"], "cartesian_positions_angstrom": [[-5.343, 0.224, -18.544], [-4.385, 3.071, -18.406], [-6.396, -2.631, -18.308], [-8.398, 1.078, -18.334], [-3.351, -3.645, -18.235], [-7.355, 3.92, -18.279], [-5.33, -9.34, -18.191], [-7.37, -5.386, -18.135], [-9.436, -1.715, -18.119], [-10.352, -4.567, -18.114], [-2.284, -0.834, -18.11], [-4.309, -6.352, -17.926], [-3.712, 1.213, -16.194], [-9.433, -6.705, -16.016], [-6.736, -0.288, -16.06], [-4.124, -2.127, -15.859], [-3.469, -8.54, -15.831], [-6.394, -7.318, -15.851], [-8.06, -3.343, -15.848], [-8.07, 2.535, -15.693], [-9.214, -0.775, -14.585], [-5.708, 2.088, -14.504], [-4.144, -5.534, -14.528], [-8.045, 5.284, -14.452], [-2.142, -3.841, -14.279], [-5.878, -9.745, -14.239], [-6.073, -3.841, -14.17], [-9.899, -4.345, -14.127], [-7.695, -5.737, -13.934], [-3.89, -0.111, -13.909], [-3.956, -7.069, -12.248], [-5.977, 2.874, -12.136], [-5.924, -8.515, -12.066], [-8.125, -1.385, -12.1], [-1.988, -2.838, -12.02], [-6.105, -2.724, -12.012], [-10.031, -2.931, -12.002], [-8.02, 4.222, -11.99], [-7.941, -7.094, -11.938], [-4.018, -1.397, -11.894], [-6.029, 1.43, -10.118], [-6.001, -4.233, -10.065], [-2.036, -4.261, -10.046], [-1.964, 1.426, -10.044], [-4.012, -5.712, -10.127], [-10.041, -4.29, -9.99], [-8.061, -0.002, -10.076], [-8.022, 5.626, -9.989], [-7.998, -5.646, -9.961], [-4.003, 0.072, -9.946], [-6.027, 2.813, -8.058], [-6.019, -2.837, -8.034], [-2.021, -2.845, -8.031], [-6.001, -8.5, -8.029], [-10.037, -2.822, -8.023], [-4.013, -7.078, -8.063], [-8.024, -1.417, -8.05], [-4.016, -1.422, -8.008], [-8.024, -7.114, -8.008], [-8.035, 4.211, -8.002], [-8.029, -5.667, -6.022], [-6.022, 1.422, -6.022], [-8.029, 0.0, -6.022], [-10.037, -4.245, -6.022], [-4.015, -5.667, -6.022], [-6.022, -9.911, -6.022], [-4.015, 0.0, -6.022], [-6.022, -4.245, -6.022], [0.0, 0.0, -6.022], [-2.007, -4.245, -6.022], [-6.022, 2.833, -4.015], [-10.037, -2.833, -4.015], [-6.022, -8.5, -4.015], [-6.022, -2.833, -4.015], [-2.007, -2.833, -4.015], [-8.029, -7.089, -4.015], [-8.029, -1.422, -4.015], [-4.015, -7.089, -4.015], [-4.015, -1.422, -4.015], [-8.029, 4.245, -4.015], [-8.029, -5.667, -2.007], [-6.022, 1.422, -2.007], [-8.029, 0.0, -2.007], [-10.037, -4.245, -2.007], [-4.015, -5.667, -2.007], [-6.022, -9.911, -2.007], [-4.015, 0.0, -2.007], [-6.022, -4.245, -2.007], [0.0, 0.0, -2.007], [-2.007, -4.245, -2.007], [-6.022, 2.833, 0.0], [-10.037, -2.833, 0.0], [-6.022, -8.5, 0.0], [-6.022, -2.833, 0.0], [-2.007, -2.833, 0.0], [-8.029, -7.089, 0.0], [-8.029, -1.422, 0.0], [-4.015, -7.089, 0.0], [-4.015, -1.422, 0.0], [-8.029, 4.245, 0.0], [-8.029, -5.667, 2.007], [-6.022, 1.422, 2.007], [-8.029, 0.0, 2.007], [-10.037, -4.245, 2.007], [-4.015, -5.667, 2.007], [-6.022, -9.911, 2.007], [-4.015, 0.0, 2.007], [-6.022, -4.245, 2.007], [0.0, 0.0, 2.007], [-2.007, -4.245, 2.007], [-6.022, 2.833, 4.015], [-10.037, -2.833, 4.015], [-6.022, -8.5, 4.015], [-6.022, -2.833, 4.015], [-2.007, -2.833, 4.015], [-8.029, -7.089, 4.015], [-8.029, -1.422, 4.015], [-4.015, -7.089, 4.015], [-4.015, -1.422, 4.015], [-8.029, 4.245, 4.015], [-8.029, -5.667, 6.022], [-6.022, 1.422, 6.022], [-8.029, 0.0, 6.022], [-10.037, -4.245, 6.022], [-4.015, -5.667, 6.022], [-6.022, -9.911, 6.022], [-4.015, 0.0, 6.022], [-6.022, -4.245, 6.022], [0.0, 0.0, 6.022], [-2.007, -4.245, 6.022], [-8.046, 4.213, 7.987], [-8.038, -7.077, 8.038], [-8.019, -1.411, 8.039], [-4.018, -7.072, 8.046], [-4.01, -1.459, 8.044], [-6.041, -8.474, 7.995], [-10.023, -2.799, 7.997], [-6.02, 2.831, 8.011], [-6.028, -2.85, 8.05], [-2.012, -2.882, 8.091], [-8.04, 5.743, 9.875], [-4.031, -0.011, 10.022], [-8.034, -5.692, 10.068], [-10.012, -4.252, 9.947], [-4.076, -5.672, 10.071], [-2.038, 1.437, 9.97], [-7.972, -0.082, 10.108], [-6.016, 1.403, 10.001], [-6.06, -4.223, 10.115], [-1.998, -4.314, 10.245], [-7.942, 4.369, 11.824], [-6.02, 2.893, 11.928], [-6.094, -8.48, 11.955], [-9.98, -2.944, 11.985], [-4.067, -1.385, 12.079], [-3.996, -7.16, 12.07], [-1.932, -2.578, 12.056], [-8.035, -7.008, 12.149], [-8.038, -1.382, 12.22], [-6.015, -2.891, 12.203], [-10.131, 0.05, 13.162], [-2.135, 1.482, 13.942], [-8.071, 5.556, 14.133], [-4.122, -0.024, 14.141], [-9.951, -4.122, 14.129], [-6.371, 1.605, 14.253], [-5.651, -4.411, 14.234], [-1.591, -3.215, 14.48], [-7.971, -5.788, 14.57], [-4.596, -7.033, 14.979], [-8.602, 0.199, 15.914], [-3.666, -4.14, 16.179], [-6.87, -3.006, 16.208], [-4.623, 2.962, 16.312], [-2.754, -1.204, 16.302], [-10.014, -2.439, 16.269], [-5.714, -9.637, 16.514], [-7.785, 3.342, 16.54], [-5.683, -0.165, 16.56], [-10.963, -5.244, 16.665], [-8.745, -4.252, 18.366], [-5.757, -5.073, 18.387], [-2.843, -6.035, 18.477], [-1.797, -3.244, 18.561], [-4.769, -2.247, 18.554], [-6.767, -7.75, 18.635], [-3.759, 0.719, 18.67], [-3.78, -8.832, 18.676], [-7.871, -1.277, 18.641], [-9.831, -6.947, 18.737], [-6.798, 1.576, 18.745], [-0.822, -0.366, 18.764], [-5.8, -9.766, 21.016], [-7.837, 3.418, 21.044], [-5.78, -0.341, 20.928], [-3.781, -4.096, 20.92], [-9.786, -2.246, 20.902], [-7.803, -5.968, 20.937], [-4.776, -6.912, 20.946], [-10.817, -5.055, 20.967], [-4.773, 2.515, 21.006], [-2.803, -1.282, 20.966], [-8.854, 0.604, 20.933], [-6.772, -3.198, 20.843], [-6.789, -7.885, 23.282], [-0.787, -0.332, 23.286], [-6.813, 1.546, 23.293], [-4.798, -2.215, 23.244], [-2.771, -6.001, 23.239], [-8.816, -4.11, 23.214], [-3.784, -8.827, 23.26], [-9.827, -6.959, 23.287], [-3.793, 0.608, 23.314], [-1.802, -3.155, 23.286], [-7.81, -1.272, 23.199], [-5.778, -5.052, 23.234], [-5.781, -9.813, 25.556], [-7.857, 3.448, 25.595], [-5.789, -0.32, 25.517], [-3.744, -4.103, 25.499], [-9.828, -2.217, 25.517], [-7.814, -6.005, 25.452], [-4.745, -6.987, 25.625], [-10.822, -5.087, 25.627], [-4.848, 2.514, 25.683], [-2.746, -1.256, 25.754], [-8.792, 0.592, 25.639], [-6.854, -3.136, 25.506]]}, "structure_relaxed_in_r2scan": {"lattice_angstrom": [[-8.029, 5.667, 0.0], [-4.015, -11.333, 0.0], [-0.434, -5.278, 46.13]], "species": ["In", "In", "In", "In", "In", "In", "In", "In", "In", "In", "In", "In", "Sc", "Sc", "In", "In", "Sc", "In", "Sc", "Sc", "In", "As", "Sc", "In", "As", "As", "As", "As", "Ga", "Ga", "As", "Al", "Al", "As", "Al", "Al", "Al", "As", "As", "As", "As", "As", "As", "As", "Ga", "As", "Ga", "Ga", "Ga", "Ga", "Al", "Al", "Al", "Al", "Al", "As", "As", "As", "As", "As", "Ga", "As", "Ga", "As", "Ga", "As", "Ga", "As", "Ga", "As", "Al", "Al", "Al", "Al", "Al", "As", "As", "As", "As", "As", "Ga", "As", "Ga", "As", "Ga", "As", "Ga", "As", "Ga", "As", "Al", "Al", "Al", "Al", "Al", "As", "As", "As", "As", "As", "Ga", "As", "Ga", "As", "Ga", "As", "Ga", "As", "Ga", "As", "Al", "Al", "Al", "Al", "Al", "As", "As", "As", "As", "As", "Ga", "As", "Ga", "As", "Ga", "As", "Ga", "As", "Ga", "As", "As", "As", "As", "As", "As", "Al", "Al", "Al", "Al", "Al", "Ga", "Ga", "Ga", "As", "Ga", "As", "Ga", "As", "As", "As", "As", "Al", "Al", "Al", "As", "As", "Al", "As", "As", "Al", "Sc", "As", "Sc", "Ga", "As", "In", "As", "As", "Sc", "In", "In", "Sc", "In", "In", "In", "Sc", "Sc", "Sc", "Sc", "Ga", "In", "In", "In", "In", "In", "In", "In", "In", "In", "In", "In", "In", "Sc", "Sc", "Sc", "Sc", "Sc", "Sc", "In", "In", "In", "In", "In", "In", "In", "In", "In", "In", "In", "In", "In", "In", "In", "In", "In", "In", "Sc", "Sc", "Sc", "Sc", "Sc", "Sc", "In", "In", "In", "In", "In", "In"], "cartesian_positions_angstrom": [[-5.352, 0.228, -18.524], [-4.374, 3.094, -18.388], [-6.403, -2.608, -18.289], [-8.38, 1.054, -18.316], [-3.385, -3.637, -18.242], [-7.354, 3.925, -18.268], [-5.344, -9.295, -18.219], [-7.356, -5.377, -18.115], [-9.434, -1.707, -18.113], [-10.367, -4.584, -18.158], [-2.262, -0.801, -18.16], [-4.324, -6.35, -17.974], [-3.68, 1.196, -16.223], [-9.466, -6.698, -16.024], [-6.702, -0.351, -16.008], [-3.933, -2.065, -15.869], [-3.41, -8.527, -15.936], [-6.36, -7.37, -15.822], [-8.081, -3.365, -15.847], [-8.052, 2.51, -15.709], [-9.252, -0.761, -14.653], [-5.71, 2.09, -14.491], [-4.16, -5.554, -14.513], [-8.065, 5.252, -14.44], [-2.145, -3.825, -14.274], [-5.906, -9.815, -14.177], [-6.095, -3.854, -14.141], [-9.932, -4.344, -14.144], [-7.684, -5.75, -13.968], [-3.954, -0.037, -13.869], [-3.97, -7.071, -12.213], [-5.979, 2.874, -12.124], [-5.935, -8.522, -12.053], [-8.13, -1.354, -12.117], [-1.992, -2.829, -12.02], [-6.123, -2.722, -12.0], [-10.02, -2.907, -12.02], [-8.017, 4.218, -11.967], [-7.947, -7.092, -11.948], [-4.032, -1.404, -11.895], [-6.032, 1.426, -10.108], [-6.004, -4.23, -10.054], [-2.045, -4.256, -10.039], [-1.973, 1.421, -10.028], [-4.018, -5.716, -10.119], [-10.04, -4.286, -10.006], [-8.07, 0.001, -10.083], [-8.022, 5.634, -9.988], [-7.998, -5.646, -9.976], [-4.008, 0.062, -9.952], [-6.026, 2.817, -8.061], [-6.022, -2.831, -8.035], [-2.02, -2.84, -8.034], [-6.003, -8.494, -8.027], [-10.033, -2.824, -8.032], [-4.011, -7.073, -8.05], [-8.025, -1.407, -8.048], [-4.016, -1.417, -8.004], [-8.027, -7.104, -8.009], [-8.034, 4.221, -7.998], [-8.029, -5.667, -6.022], [-6.022, 1.422, -6.022], [-8.029, 0.0, -6.022], [-10.037, -4.245, -6.022], [-4.015, -5.667, -6.022], [-6.022, -9.911, -6.022], [-4.015, 0.0, -6.022], [-6.022, -4.245, -6.022], [0.0, 0.0, -6.022], [-2.007, -4.245, -6.022], [-6.022, 2.833, -4.015], [-10.037, -2.833, -4.015], [-6.022, -8.5, -4.015], [-6.022, -2.833, -4.015], [-2.007, -2.833, -4.015], [-8.029, -7.089, -4.015], [-8.029, -1.422, -4.015], [-4.015, -7.089, -4.015], [-4.015, -1.422, -4.015], [-8.029, 4.245, -4.015], [-8.029, -5.667, -2.007], [-6.022, 1.422, -2.007], [-8.029, 0.0, -2.007], [-10.037, -4.245, -2.007], [-4.015, -5.667, -2.007], [-6.022, -9.911, -2.007], [-4.015, 0.0, -2.007], [-6.022, -4.245, -2.007], [0.0, 0.0, -2.007], [-2.007, -4.245, -2.007], [-6.022, 2.833, 0.0], [-10.037, -2.833, 0.0], [-6.022, -8.5, 0.0], [-6.022, -2.833, 0.0], [-2.007, -2.833, 0.0], [-8.029, -7.089, 0.0], [-8.029, -1.422, 0.0], [-4.015, -7.089, 0.0], [-4.015, -1.422, 0.0], [-8.029, 4.245, 0.0], [-8.029, -5.667, 2.007], [-6.022, 1.422, 2.007], [-8.029, 0.0, 2.007], [-10.037, -4.245, 2.007], [-4.015, -5.667, 2.007], [-6.022, -9.911, 2.007], [-4.015, 0.0, 2.007], [-6.022, -4.245, 2.007], [0.0, 0.0, 2.007], [-2.007, -4.245, 2.007], [-6.022, 2.833, 4.015], [-10.037, -2.833, 4.015], [-6.022, -8.5, 4.015], [-6.022, -2.833, 4.015], [-2.007, -2.833, 4.015], [-8.029, -7.089, 4.015], [-8.029, -1.422, 4.015], [-4.015, -7.089, 4.015], [-4.015, -1.422, 4.015], [-8.029, 4.245, 4.015], [-8.029, -5.667, 6.022], [-6.022, 1.422, 6.022], [-8.029, 0.0, 6.022], [-10.037, -4.245, 6.022], [-4.015, -5.667, 6.022], [-6.022, -9.911, 6.022], [-4.015, 0.0, 6.022], [-6.022, -4.245, 6.022], [0.0, 0.0, 6.022], [-2.007, -4.245, 6.022], [-8.039, 4.23, 7.985], [-8.036, -7.072, 8.036], [-8.014, -1.401, 8.038], [-4.013, -7.066, 8.041], [-4.007, -1.44, 8.042], [-6.035, -8.472, 8.003], [-10.019, -2.793, 7.999], [-6.019, 2.833, 8.026], [-6.022, -2.846, 8.061], [-2.007, -2.862, 8.078], [-8.029, 5.77, 9.877], [-4.026, 0.0, 10.037], [-8.023, -5.688, 10.079], [-10.0, -4.24, 9.948], [-4.044, -5.673, 10.084], [-2.032, 1.455, 9.985], [-7.99, -0.069, 10.117], [-6.02, 1.406, 10.014], [-6.039, -4.23, 10.111], [-1.998, -4.285, 10.18], [-7.94, 4.353, 11.791], [-6.016, 2.877, 11.976], [-6.066, -8.453, 11.981], [-9.989, -2.907, 11.972], [-4.061, -1.391, 12.077], [-3.982, -7.11, 12.1], [-1.931, -2.588, 12.023], [-8.032, -7.008, 12.146], [-8.016, -1.386, 12.208], [-6.0, -2.903, 12.204], [-10.076, -0.01, 13.29], [-2.117, 1.462, 13.923], [-8.083, 5.528, 14.124], [-4.125, -0.016, 14.165], [-9.986, -4.126, 14.085], [-6.446, 1.577, 14.284], [-5.621, -4.441, 14.207], [-1.552, -3.22, 14.435], [-7.972, -5.756, 14.589], [-4.59, -7.026, 15.176], [-8.646, 0.212, 16.02], [-3.641, -4.061, 16.185], [-6.835, -3.049, 16.188], [-4.696, 2.969, 16.326], [-2.731, -1.179, 16.343], [-9.884, -2.473, 16.286], [-5.803, -9.648, 16.534], [-7.849, 3.369, 16.597], [-5.701, -0.21, 16.578], [-10.944, -5.275, 16.668], [-8.725, -4.264, 18.427], [-5.742, -5.099, 18.31], [-2.854, -6.031, 18.428], [-1.824, -3.23, 18.607], [-4.782, -2.267, 18.583], [-6.802, -7.75, 18.632], [-3.774, 0.704, 18.676], [-3.792, -8.822, 18.596], [-7.867, -1.297, 18.664], [-9.826, -6.95, 18.759], [-6.798, 1.573, 18.736], [-0.806, -0.338, 18.798], [-5.8, -9.752, 21.028], [-7.84, 3.424, 21.053], [-5.798, -0.331, 20.943], [-3.763, -4.117, 20.943], [-9.831, -2.227, 20.895], [-7.801, -5.993, 20.973], [-4.783, -6.906, 20.899], [-10.819, -5.045, 20.95], [-4.791, 2.51, 21.005], [-2.808, -1.281, 20.96], [-8.851, 0.597, 20.928], [-6.774, -3.216, 20.831], [-6.803, -7.883, 23.263], [-0.782, -0.331, 23.281], [-6.814, 1.541, 23.278], [-4.798, -2.22, 23.217], [-2.767, -6.012, 23.232], [-8.811, -4.106, 23.195], [-3.781, -8.826, 23.238], [-9.836, -6.949, 23.272], [-3.793, 0.598, 23.283], [-1.798, -3.163, 23.27], [-7.807, -1.288, 23.18], [-5.778, -5.054, 23.205], [-5.806, -9.787, 25.482], [-7.855, 3.42, 25.55], [-5.792, -0.338, 25.474], [-3.755, -4.093, 25.456], [-9.829, -2.251, 25.51], [-7.83, -6.011, 25.429], [-4.743, -6.972, 25.593], [-10.844, -5.106, 25.602], [-4.841, 2.498, 25.648], [-2.751, -1.25, 25.707], [-8.801, 0.57, 25.601], [-6.838, -3.146, 25.488]]}}], "notes_on_the_results": {"notes": ["in cells 1 and 2 the two interfaces together are rich in the semiconductor's anions, as the search could choose among a face's endings and add atoms; a real contact with fewer to draw on could have another barrier", "in 1 of its 2 cells the two crystals have mixed, so the interface isn't abrupt: the barrier there is that of the mixed layer found, and not of the contact's own crystal and face, and the interface energy includes the heat of that reaction, as far as this thin cell and short search let it go", "the search could add or remove atoms at the chemical potentials given, as if from a reservoir, and the interface energy includes what that gained; had the two crystals been their only source, with pure elements left over or the alloy's proportions shifted, the same cells would give 0.93 J/m², or less if those elements reacted in turn"]}, "run_times": ["structure search with the learned potential PET-MAD, 2 runs (166 to 228 atoms): 677 to 1,131 s each on 16 vCPUs (AMD EPYC).", "r²SCAN relaxation in our DFT code (166 atoms): 203 s on 16 vCPUs (AMD EPYC).", "r²SCAN single point in our DFT code (166 atoms): 167 s on 60 vCPUs (AMD EPYC).", "r²SCAN relaxation in our DFT code (228 atoms): 185 s on 60 vCPUs (AMD EPYC).", "r²SCAN single point in our DFT code (228 atoms): 155 s on 60 vCPUs (AMD EPYC)."]}